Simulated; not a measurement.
{"material": "amorphous Ta₀.₆Si₀.₄O₂.₃ on In₂AsP", "family": "amorphous insulators on silicon, germanium and other cubic channels", "design": {"channel": "In2AsP", "host": "Ta", "guest": "Si", "share": 0.4, "nitrogen": 0}, "what": "one periodic stack of amorphous Ta₀.₆Si₀.₄O₂.₃ and In₂AsP(001), with two interfaces", "formula": "In48Ta28As20O120P20Si19", "method": "A stack is periodic, with two abrupt interfaces on In₂AsP(001), and has no native oxide, interlayer, hydrogen or fixed charge. Both of the channel's faces end in In. The insulator has just enough extra anions to take the electrons of the faces' cut bonds. The channel is an unstrained, ordered cell of eight atoms, and not a random alloy. The insulator was melted and quenched between the faces by the learned potential PET-MAD, with every mass set to 25 u, under restraints that keep the channel whole, its back bonds free of anions, the anions apart and the film unpolarised. Then r²SCAN relaxed it for up to about eight steps at one k-point, with the channel's inner planes held, and lined up the two sides by the potentials at their atoms. The insulator's edges are medians over 6 cells of the glass alone, which PET-MAD quenched and r²SCAN relaxed. They are from PBE0 with 1/ε∞ of exact exchange, in one snapshot of PET-MAD's zero-point and 300 K vibrations. The channel's edges are HSE06's at r²SCAN's lattice, with the valence edge raised as spin–orbit coupling raises r²SCAN's. The code is our DFT code, but for the channel's lattice and spin–orbit shift and the glass's ε∞, which are VASP's.", "check_against_measurements": {"summary": "This method failed its check, against internal photoemission from one group on 12 channels and photoemission from seven groups on silicon. Between channels, a change in the insulator's conduction edge over the channel's valence edge was 0.68 eV off (root mean square), where 0.5 was allowed and predicting no change gives 0.70. A change of insulator was 0.69 eV off for electrons, against 0.64, and 0.87 for holes, against 0.92. Without silica, both were about twice as far off as predicting no change. Against internal photoemission, the conduction edges of insulators other than silica lay 0.5 eV too low on silicon, on average, and 0.5 eV too high on germanium. Barriers for holes were 0.7 eV too high on average, and Al₂O₃'s and HfO₂'s on silicon 0.9 to 2.3 eV too high. Nine of the alloy channels weren't compared, SiGe among them. The channel's gap, which the barrier for electrons subtracts, is unchecked, as are the density, the permittivity and the bonds.", "properties": {}}, "caveats": ["The potential feels no long-range field, and it sets where the ions near the interface end up, and so the interface's dipole. Melting eight pairs again in r²SCAN moved their mean barriers by up to 0.7 eV, and the standard errors leave that out.", "A stack has a gap if r²SCAN gives it over 0.3 eV at its one k-point. The others are averaged in, and the mean is unsound if they are the majority.", "By our own rule, a cell is partly crystallised if its cations' strongest Bragg peak is over half a perfect crystal's. Glassy ones have 0.15 to 0.4 of it, and some lie between.", "The hybrid's gaps of these glasses can miss those of real films by about 2 eV either way. Silica's is 9.9 eV against a measured 8.9 (Afanas'ev and Stesmans, 2000)."], "this_stack": {"electron_barrier_ev": 2.123, "hole_barrier_ev": 3.514, "r2scan_gap_at_one_k_point_ev": 1.223}, "mean_of_all_stacks": {"electron_barrier_ev": 2.544, "hole_barrier_ev": 3.091, "percent_with_a_gap": 100.0}, "partly_crystallised": false, "strongest_bragg_peak_of_the_cations": 0.235, "mean_atom_of_the_channel_faces": {"bonds_to_insulator_anions": 2.75, "bonds_to_insulator_cations": 0.312, "bonds_along_the_face": 0.125, "share_with_under_four_bonds": 0.0}, "largest_force_left_ev_angstrom": 0.624, "quench_ps": 13.8, "structure_from_learned_potential": {"lattice_angstrom": [[12.012, 0.0, 0.0], [0.0, 12.012, 0.0], [0.0, 0.0, 34.019]], "sites_fractional": [["In", 0.0361, 0.987, 0.4384], ["In", 0.2154, 0.2495, 0.4423], ["In", 0.9828, 0.4796, 0.4351], ["In", 0.3033, 0.7652, 0.4451], ["In", 0.52, 0.9869, 0.4583], ["In", 0.7606, 0.2581, 0.4299], ["In", 0.5598, 0.5126, 0.4545], ["In", 0.7519, 0.8032, 0.4432], ["P", 0.1247, 0.3798, 0.3932], ["As", 0.3723, 0.1212, 0.407], ["P", 0.1427, 0.858, 0.3949], ["As", 0.3959, 0.6128, 0.4014], ["P", 0.6272, 0.3859, 0.3957], ["As", 0.8842, 0.1087, 0.3959], ["P", 0.6173, 0.8938, 0.3962], ["As", 0.8674, 0.6382, 0.4013], ["In", 0.0035, 0.2469, 0.3523], ["In", 0.2516, 0.0056, 0.355], ["In", 0.0037, 0.7475, 0.3538], ["In", 0.2553, 0.5092, 0.3539], ["In", 0.495, 0.2465, 0.3572], ["In", 0.7447, 0.0015, 0.3513], ["In", 0.505, 0.7497, 0.3548], ["In", 0.751, 0.5095, 0.3527], ["P", 0.125, 0.125, 0.3089], ["As", 0.375, 0.375, 0.3089], ["P", 0.125, 0.625, 0.3089], ["As", 0.375, 0.875, 0.3089], ["P", 0.625, 0.125, 0.3089], ["As", 0.875, 0.375, 0.3089], ["P", 0.625, 0.625, 0.3089], ["As", 0.875, 0.875, 0.3089], ["In", 0.004, 0.0, 0.2648], ["In", 0.246, 0.25, 0.2648], ["In", 0.004, 0.5, 0.2648], ["In", 0.246, 0.75, 0.2648], ["In", 0.504, 0.0, 0.2648], ["In", 0.746, 0.25, 0.2648], ["In", 0.504, 0.5, 0.2648], ["In", 0.746, 0.75, 0.2648], ["P", 0.125, 0.375, 0.2207], ["As", 0.375, 0.125, 0.2207], ["P", 0.125, 0.875, 0.2207], ["As", 0.375, 0.625, 0.2207], ["P", 0.625, 0.375, 0.2207], ["As", 0.875, 0.125, 0.2207], ["P", 0.625, 0.875, 0.2207], ["As", 0.875, 0.625, 0.2207], ["In", 0.004, 0.25, 0.1765], ["In", 0.246, 0.0, 0.1765], ["In", 0.004, 0.75, 0.1765], ["In", 0.246, 0.5, 0.1765], ["In", 0.504, 0.25, 0.1765], ["In", 0.746, 0.0, 0.1765], ["In", 0.504, 0.75, 0.1765], ["In", 0.746, 0.5, 0.1765], ["P", 0.125, 0.125, 0.1324], ["As", 0.375, 0.375, 0.1324], ["P", 0.125, 0.625, 0.1324], ["As", 0.375, 0.875, 0.1324], ["P", 0.625, 0.125, 0.1324], ["As", 0.875, 0.375, 0.1324], ["P", 0.625, 0.625, 0.1324], ["As", 0.875, 0.875, 0.1324], ["In", 0.0007, 0.0025, 0.0878], ["In", 0.2528, 0.2432, 0.09], ["In", 0.0118, 0.4958, 0.0884], ["In", 0.2527, 0.7403, 0.0894], ["In", 0.4953, 0.0074, 0.0905], ["In", 0.7414, 0.2537, 0.0897], ["In", 0.5076, 0.5003, 0.0853], ["In", 0.7352, 0.7575, 0.0869], ["P", 0.1399, 0.3692, 0.0465], ["As", 0.3929, 0.1414, 0.0436], ["P", 0.1484, 0.889, 0.0518], ["As", 0.3616, 0.6075, 0.0407], ["P", 0.6416, 0.3776, 0.0406], ["As", 0.8604, 0.1298, 0.0439], ["P", 0.6038, 0.8865, 0.0438], ["As", 0.8786, 0.6295, 0.0477], ["In", 0.0135, 0.2452, 0.0069], ["In", 0.2537, 0.0176, 0.0029], ["In", 0.0155, 0.7675, 0.0146], ["In", 0.2864, 0.4391, 0.9905], ["In", 0.5101, 0.282, 0.9897], ["In", 0.6932, 0.0472, 0.0019], ["In", 0.4635, 0.7699, 0.0041], ["In", 0.8047, 0.4746, 0.0008], ["O", 0.2755, 0.9368, 0.4605], ["O", 0.3847, 0.7583, 0.9059], ["O", 0.5368, 0.562, 0.6692], ["O", 0.9563, 0.5851, 0.6415], ["O", 0.8295, 0.0191, 0.6191], ["O", 0.2124, 0.2544, 0.6412], ["Si", 0.1496, 0.5747, 0.718], ["Ta", 0.3209, 0.6249, 0.7906], ["Si", 0.0371, 0.4084, 0.9368], ["Si", 0.6608, 0.8882, 0.5367], ["O", 0.2476, 0.4869, 0.6438], ["O", 0.8043, 0.2134, 0.6876], ["O", 0.2181, 0.7001, 0.4934], ["Si", 0.5421, 0.7143, 0.4956], ["Si", 0.2857, 0.3604, 0.629], ["O", 0.1022, 0.3439, 0.7747], ["Si", 0.0672, 0.6533, 0.9358], ["O", 0.6954, 0.8448, 0.7808], ["O", 0.6603, 0.7093, 0.712], ["Ta", 0.5608, 0.3612, 0.7656], ["Ta", 0.9433, 0.2128, 0.4967], ["O", 0.7932, 0.8859, 0.5522], ["Ta", 0.8588, 0.86, 0.609], ["O", 0.941, 0.8518, 0.6571], ["Ta", 0.0616, 0.7878, 0.7764], ["O", 0.2855, 0.5565, 0.7312], ["O", 0.1254, 0.9255, 0.9396], ["Ta", 0.1014, 0.6368, 0.5193], ["O", 0.9088, 0.3437, 0.7387], ["O", 0.3383, 0.2705, 0.9702], ["O", 0.9317, 0.8954, 0.7883], ["O", 0.9779, 0.2111, 0.6286], ["O", 0.9969, 0.4838, 0.8221], ["Si", 0.1167, 0.4205, 0.8133], ["O", 0.5046, 0.8135, 0.8463], ["Ta", 0.3791, 0.01, 0.6853], ["Ta", 0.2594, 0.8478, 0.9243], ["O", 0.5452, 0.6723, 0.9659], ["O", 0.6639, 0.931, 0.4917], ["O", 0.7357, 0.9406, 0.9604], ["O", 0.0913, 0.6435, 0.752], ["O", 0.1477, 0.3324, 0.847], ["Si", 0.3241, 0.1848, 0.9323], ["O", 0.3022, 0.3592, 0.5817], ["O", 0.9968, 0.2936, 0.5411], ["O", 0.6488, 0.6777, 0.4668], ["Ta", 0.0019, 0.9842, 0.8358], ["O", 0.7347, 0.6093, 0.789], ["O", 0.0643, 0.1566, 0.4644], ["O", 0.2969, 0.8667, 0.6375], ["O", 0.5837, 0.4196, 0.815], ["O", 0.8017, 0.2819, 0.5993], ["Ta", 0.3233, 0.2606, 0.5377], ["Si", 0.9, 0.7782, 0.8903], ["O", 0.6107, 0.1679, 0.9571], ["O", 0.9129, 0.3316, 0.4577], ["O", 0.095, 0.6461, 0.9817], ["O", 0.925, 0.0212, 0.9261], ["O", 0.514, 0.0989, 0.8402], ["O", 0.772, 0.4559, 0.8466], ["Si", 0.3864, 0.7835, 0.6585], ["Si", 0.8162, 0.2471, 0.7332], ["O", 0.4697, 0.4503, 0.9662], ["O", 0.5075, 0.7679, 0.6372], ["O", 0.462, 0.807, 0.4741], ["O", 0.5933, 0.9622, 0.5698], ["O", 0.0785, 0.24, 0.7062], ["O", 0.4071, 0.1586, 0.5774], ["O", 0.9419, 0.3839, 0.9719], ["O", 0.8661, 0.7088, 0.5904], ["O", 0.7171, 0.5174, 0.9524], ["Ta", 0.5412, 0.0963, 0.592], ["Ta", 0.5008, 0.0831, 0.782], ["O", 0.2333, 0.7457, 0.79], ["O", 0.0192, 0.3037, 0.9061], ["Si", 0.4607, 0.7052, 0.8718], ["O", 0.2965, 0.9395, 0.8776], ["O", 0.9576, 0.914, 0.9914], ["O", 0.6954, 0.3054, 0.7462], ["O", 0.3833, 0.6323, 0.8412], ["O", 0.0872, 0.4572, 0.7109], ["O", 0.1364, 0.5774, 0.5695], ["O", 0.5612, 0.6365, 0.8889], ["O", 0.096, 0.9451, 0.5022], ["O", 0.8923, 0.8864, 0.4689], ["O", 0.2189, 0.2079, 0.9037], ["Ta", 0.4401, 0.9539, 0.8568], ["Si", 0.9573, 0.9206, 0.6979], ["O", 0.1384, 0.0296, 0.6219], ["Ta", 0.8007, 0.9871, 0.7742], ["O", 0.0267, 0.5332, 0.9173], ["Ta", 0.8663, 0.5746, 0.8245], ["O", 0.0438, 0.5257, 0.489], ["O", 0.065, 0.4185, 0.6153], ["O", 0.8398, 0.9372, 0.7218], ["O", 0.4099, 0.9666, 0.7983], ["Si", 0.1101, 0.2378, 0.8785], ["O", 0.7823, 0.2142, 0.4965], ["O", 0.6226, 0.1871, 0.5566], ["O", 0.2202, 0.5091, 0.8069], ["O", 0.9923, 0.8559, 0.8673], ["O", 0.9509, 0.6937, 0.8007], ["O", 0.3984, 0.3708, 0.6577], ["O", 0.0809, 0.0998, 0.98], ["O", 0.0618, 0.1213, 0.8578], ["O", 0.5213, 0.9937, 0.9014], ["Ta", 0.1087, 0.1448, 0.6618], ["Ta", 0.1623, 0.8852, 0.6024], ["O", 0.4073, 0.8572, 0.6988], ["O", 0.3234, 0.8495, 0.9751], ["O", 0.6434, 0.393, 0.49], ["O", 0.597, 0.1596, 0.4598], ["O", 0.8573, 0.6646, 0.8686], ["O", 0.3162, 0.0583, 0.9482], ["O", 0.5857, 0.4315, 0.8944], ["O", 0.2456, 0.3257, 0.4962], ["O", 0.2343, 0.1277, 0.5275], ["Ta", 0.3973, 0.5135, 0.6839], ["O", 0.2387, 0.0711, 0.6887], ["Si", 0.0187, 0.9905, 0.9597], ["O", 0.6472, 0.0487, 0.7746], ["O", 0.1406, 0.6417, 0.678], ["O", 0.9259, 0.0699, 0.5212], ["Ta", 0.6368, 0.6935, 0.6563], ["O", 0.0015, 0.8994, 0.5793], ["O", 0.4595, 0.2777, 0.5134], ["O", 0.7961, 0.8593, 0.8952], ["O", 0.4399, 0.2041, 0.9076], ["O", 0.4821, 0.6712, 0.7726], ["O", 0.4539, 0.0763, 0.7271], ["O", 0.598, 0.7672, 0.5361], ["O", 0.6443, 0.1488, 0.6323], ["O", 0.8722, 0.48, 0.5825], ["Ta", 0.2777, 0.9831, 0.5121], ["Ta", 0.1096, 0.5802, 0.627], ["O", 0.349, 0.6591, 0.6674], ["Ta", 0.6183, 0.2472, 0.5043], ["O", 0.1199, 0.9207, 0.8063], ["O", 0.9933, 0.7466, 0.5223], ["O", 0.4777, 0.4516, 0.7329], ["Ta", 0.5731, 0.5441, 0.9371], ["Si", 0.0444, 0.3449, 0.7321], ["O", 0.2479, 0.8866, 0.557], ["O", 0.1719, 0.7166, 0.9141], ["Ta", 0.9516, 0.3415, 0.5912], ["Ta", 0.7991, 0.1641, 0.6351], ["O", 0.0061, 0.0408, 0.6869], ["O", 0.4797, 0.5963, 0.5001], ["Ta", 0.955, 0.9092, 0.52], ["O", 0.4585, 0.0419, 0.6413], ["O", 0.7246, 0.812, 0.6379], ["O", 0.8539, 0.0367, 0.826], ["O", 0.7284, 0.071, 0.8979], ["O", 0.6564, 0.2573, 0.864], ["O", 0.4272, 0.0149, 0.511], ["O", 0.732, 0.5875, 0.6321], ["O", 0.9587, 0.7354, 0.93], ["O", 0.1596, 0.4, 0.954], ["Si", 0.854, 0.5882, 0.6103], ["Ta", 0.6353, 0.711, 0.7665], ["O", 0.1229, 0.7396, 0.6139], ["Si", 0.7954, 0.9746, 0.9208], ["O", 0.4706, 0.2432, 0.7776], ["Ta", 0.5879, 0.1456, 0.8983], ["Si", 0.6545, 0.3915, 0.8574], ["O", 0.8414, 0.137, 0.7582], ["O", 0.0437, 0.8496, 0.7259]]}, "structure_after_r2scan": {"lattice_angstrom": [[12.012, 0.0, 0.0], [0.0, 12.012, 0.0], [0.0, 0.0, 34.019]], "sites_fractional": [["In", 0.018, 0.9925, 0.4357], ["In", 0.2105, 0.2451, 0.4407], ["In", 0.9858, 0.4804, 0.4345], ["In", 0.3008, 0.7597, 0.4461], ["In", 0.5042, 0.9603, 0.461], ["In", 0.7603, 0.2844, 0.4303], ["In", 0.5572, 0.4978, 0.4491], ["In", 0.746, 0.7965, 0.4424], ["P", 0.1206, 0.3768, 0.3919], ["As", 0.3687, 0.1194, 0.4063], ["P", 0.1421, 0.8621, 0.398], ["As", 0.3894, 0.608, 0.4013], ["P", 0.6234, 0.386, 0.3886], ["As", 0.8708, 0.1168, 0.3963], ["P", 0.6097, 0.8892, 0.3962], ["As", 0.8695, 0.639, 0.4015], ["In", 0.9996, 0.2435, 0.3519], ["In", 0.2498, 0.0048, 0.355], ["In", 0.0071, 0.75, 0.3544], ["In", 0.2517, 0.5062, 0.3532], ["In", 0.4898, 0.2394, 0.3556], ["In", 0.74, 0.998, 0.352], ["In", 0.5012, 0.7449, 0.3549], ["In", 0.7553, 0.5138, 0.3515], ["P", 0.125, 0.125, 0.3089], ["As", 0.375, 0.375, 0.3089], ["P", 0.125, 0.625, 0.3089], ["As", 0.375, 0.875, 0.3089], ["P", 0.625, 0.125, 0.3089], ["As", 0.875, 0.375, 0.3089], ["P", 0.625, 0.625, 0.3089], ["As", 0.875, 0.875, 0.3089], ["In", 0.004, 0.0, 0.2648], ["In", 0.246, 0.25, 0.2648], ["In", 0.004, 0.5, 0.2648], ["In", 0.246, 0.75, 0.2648], ["In", 0.504, 0.0, 0.2648], ["In", 0.746, 0.25, 0.2648], ["In", 0.504, 0.5, 0.2648], ["In", 0.746, 0.75, 0.2648], ["P", 0.125, 0.375, 0.2207], ["As", 0.375, 0.125, 0.2207], ["P", 0.125, 0.875, 0.2207], ["As", 0.375, 0.625, 0.2207], ["P", 0.625, 0.375, 0.2207], ["As", 0.875, 0.125, 0.2207], ["P", 0.625, 0.875, 0.2207], ["As", 0.875, 0.625, 0.2207], ["In", 0.004, 0.25, 0.1765], ["In", 0.246, 0.0, 0.1765], ["In", 0.004, 0.75, 0.1765], ["In", 0.246, 0.5, 0.1765], ["In", 0.504, 0.25, 0.1765], ["In", 0.746, 0.0, 0.1765], ["In", 0.504, 0.75, 0.1765], ["In", 0.746, 0.5, 0.1765], ["P", 0.125, 0.125, 0.1324], ["As", 0.375, 0.375, 0.1324], ["P", 0.125, 0.625, 0.1324], ["As", 0.375, 0.875, 0.1324], ["P", 0.625, 0.125, 0.1324], ["As", 0.875, 0.375, 0.1324], ["P", 0.625, 0.625, 0.1324], ["As", 0.875, 0.875, 0.1324], ["In", 0.0046, 0.0042, 0.0888], ["In", 0.2571, 0.239, 0.0892], ["In", 0.0096, 0.4986, 0.0879], ["In", 0.252, 0.7418, 0.0886], ["In", 0.5024, 0.0015, 0.0881], ["In", 0.7381, 0.2554, 0.0887], ["In", 0.504, 0.5027, 0.0841], ["In", 0.7413, 0.7469, 0.0883], ["P", 0.1425, 0.3697, 0.0466], ["As", 0.3922, 0.1341, 0.0391], ["P", 0.1432, 0.8878, 0.0486], ["As", 0.3524, 0.6047, 0.0391], ["P", 0.6297, 0.3717, 0.0378], ["As", 0.8784, 0.1415, 0.046], ["P", 0.61, 0.8639, 0.0437], ["As", 0.8769, 0.6254, 0.0436], ["In", 0.0206, 0.2592, 0.0004], ["In", 0.2429, 0.0198, 0.9992], ["In", 0.0109, 0.7677, 0.0109], ["In", 0.2758, 0.4243, 0.9872], ["In", 0.4983, 0.2719, 0.9835], ["In", 0.7558, 0.9916, 0.0143], ["In", 0.4501, 0.7663, 0.0003], ["In", 0.7846, 0.4743, 0.9981], ["O", 0.3089, 0.9353, 0.4646], ["O", 0.3847, 0.7978, 0.8873], ["O", 0.5182, 0.5635, 0.6719], ["O", 0.9416, 0.5795, 0.6423], ["O", 0.8072, 0.011, 0.6171], ["O", 0.1973, 0.252, 0.6376], ["Si", 0.1233, 0.5788, 0.7149], ["Ta", 0.2918, 0.6253, 0.7862], ["Si", 0.0208, 0.4137, 0.9334], ["Si", 0.6573, 0.8657, 0.5361], ["O", 0.225, 0.4803, 0.6436], ["O", 0.7571, 0.2164, 0.6792], ["O", 0.2245, 0.7091, 0.4978], ["Si", 0.546, 0.6906, 0.4945], ["Si", 0.2702, 0.3592, 0.6262], ["O", 0.0527, 0.354, 0.7722], ["Si", 0.0716, 0.664, 0.9306], ["O", 0.6745, 0.8641, 0.7795], ["O", 0.6234, 0.7217, 0.7192], ["Ta", 0.5323, 0.3569, 0.7636], ["Ta", 0.9331, 0.2094, 0.4957], ["O", 0.7908, 0.8717, 0.5497], ["Ta", 0.8367, 0.8519, 0.608], ["O", 0.9384, 0.8546, 0.6525], ["Ta", 0.038, 0.7915, 0.7734], ["O", 0.2576, 0.5575, 0.7284], ["O", 0.1016, 0.9266, 0.9355], ["Ta", 0.1053, 0.6378, 0.5198], ["O", 0.878, 0.347, 0.7255], ["O", 0.3253, 0.2544, 0.9613], ["O", 0.9129, 0.9059, 0.7824], ["O", 0.9583, 0.2145, 0.6284], ["O", 0.9685, 0.4955, 0.8231], ["Si", 0.0823, 0.4274, 0.8105], ["O", 0.512, 0.7859, 0.8304], ["Ta", 0.3514, 0.0043, 0.6797], ["Ta", 0.2475, 0.8758, 0.9177], ["O", 0.5041, 0.6705, 0.9562], ["O", 0.6553, 0.9126, 0.4916], ["O", 0.6975, 0.9992, 0.9602], ["O", 0.0585, 0.6457, 0.7481], ["O", 0.1213, 0.3347, 0.8417], ["Si", 0.3028, 0.1748, 0.9225], ["O", 0.2876, 0.3664, 0.579], ["O", 0.9769, 0.2923, 0.5406], ["O", 0.6478, 0.6617, 0.4628], ["Ta", 0.9718, 0.9904, 0.8311], ["O", 0.7005, 0.6334, 0.794], ["O", 0.0549, 0.1606, 0.4631], ["O", 0.2703, 0.8593, 0.639], ["O", 0.555, 0.4285, 0.8111], ["O", 0.7784, 0.2573, 0.5903], ["Ta", 0.3215, 0.2723, 0.5349], ["Si", 0.875, 0.7867, 0.893], ["O", 0.5865, 0.2058, 0.9374], ["O", 0.9057, 0.3404, 0.4603], ["O", 0.1001, 0.6573, 0.9763], ["O", 0.9025, 0.0364, 0.9269], ["O", 0.4966, 0.084, 0.8311], ["O", 0.746, 0.4625, 0.8428], ["Si", 0.3646, 0.7794, 0.6599], ["Si", 0.7829, 0.2514, 0.7243], ["O", 0.4481, 0.4428, 0.9634], ["O", 0.4915, 0.7702, 0.642], ["O", 0.463, 0.7858, 0.4757], ["O", 0.5931, 0.9306, 0.5712], ["O", 0.064, 0.2455, 0.7044], ["O", 0.3884, 0.1674, 0.5739], ["O", 0.923, 0.3957, 0.9676], ["O", 0.8397, 0.6973, 0.592], ["O", 0.6916, 0.5284, 0.9516], ["Ta", 0.5024, 0.0627, 0.5814], ["Ta", 0.4792, 0.0743, 0.7743], ["O", 0.2058, 0.7489, 0.7848], ["O", 0.9966, 0.3137, 0.9015], ["Si", 0.4462, 0.7002, 0.862], ["O", 0.2826, 0.9609, 0.8686], ["O", 0.9319, 0.9149, 0.9882], ["O", 0.6679, 0.3108, 0.7417], ["O", 0.3516, 0.6311, 0.8379], ["O", 0.0613, 0.4616, 0.7065], ["O", 0.1322, 0.5687, 0.5687], ["O", 0.5326, 0.624, 0.8835], ["O", 0.0965, 0.9423, 0.4987], ["O", 0.8878, 0.8842, 0.4679], ["O", 0.1896, 0.2061, 0.899], ["Ta", 0.4286, 0.9362, 0.85], ["Si", 0.9422, 0.9223, 0.6943], ["O", 0.1128, 0.0308, 0.6205], ["Ta", 0.7771, 0.9935, 0.7666], ["O", 0.0386, 0.5381, 0.9141], ["Ta", 0.8379, 0.588, 0.8252], ["O", 0.0575, 0.5317, 0.4859], ["O", 0.0439, 0.4171, 0.6108], ["O", 0.821, 0.9328, 0.7158], ["O", 0.4074, 0.943, 0.7902], ["Si", 0.0829, 0.2422, 0.8737], ["O", 0.7732, 0.1952, 0.4914], ["O", 0.6021, 0.1487, 0.5497], ["O", 0.1872, 0.511, 0.8024], ["O", 0.9475, 0.8714, 0.8654], ["O", 0.9244, 0.7028, 0.7996], ["O", 0.3855, 0.3731, 0.6531], ["O", 0.0698, 0.0982, 0.9783], ["O", 0.0303, 0.1288, 0.853], ["O", 0.5121, 0.986, 0.8921], ["Ta", 0.087, 0.1483, 0.6599], ["Ta", 0.1345, 0.8822, 0.6046], ["O", 0.378, 0.8562, 0.6996], ["O", 0.3174, 0.8506, 0.966], ["O", 0.6477, 0.3653, 0.4776], ["O", 0.5637, 0.1304, 0.4638], ["O", 0.8279, 0.6766, 0.8697], ["O", 0.2873, 0.0463, 0.9395], ["O", 0.5697, 0.423, 0.8919], ["O", 0.2433, 0.3312, 0.4924], ["O", 0.2423, 0.1317, 0.5186], ["Ta", 0.3778, 0.51, 0.6826], ["O", 0.214, 0.0689, 0.6861], ["Si", 0.9999, 0.9953, 0.9574], ["O", 0.6248, 0.059, 0.7614], ["O", 0.1235, 0.6464, 0.6748], ["O", 0.9255, 0.0653, 0.5201], ["Ta", 0.6181, 0.6976, 0.6644], ["O", 0.9835, 0.8955, 0.5777], ["O", 0.4622, 0.2928, 0.5142], ["O", 0.775, 0.8614, 0.9088], ["O", 0.408, 0.1832, 0.8933], ["O", 0.4435, 0.6656, 0.7681], ["O", 0.4284, 0.0777, 0.7193], ["O", 0.6057, 0.7397, 0.5345], ["O", 0.6038, 0.1244, 0.6235], ["O", 0.8348, 0.4671, 0.5902], ["Ta", 0.2684, 0.98, 0.515], ["Ta", 0.0926, 0.5745, 0.6251], ["O", 0.3289, 0.653, 0.6639], ["Ta", 0.6088, 0.226, 0.5013], ["O", 0.0947, 0.918, 0.8067], ["O", 0.9931, 0.7439, 0.5212], ["O", 0.4429, 0.4421, 0.7314], ["Ta", 0.5487, 0.5381, 0.9333], ["Si", 0.0139, 0.3504, 0.7271], ["O", 0.2216, 0.8923, 0.5602], ["O", 0.1707, 0.7334, 0.9075], ["Ta", 0.928, 0.3342, 0.5913], ["Ta", 0.7523, 0.152, 0.6285], ["O", 0.9856, 0.046, 0.6858], ["O", 0.4856, 0.5715, 0.4981], ["Ta", 0.9534, 0.9051, 0.5187], ["O", 0.4214, 0.0219, 0.632], ["O", 0.7134, 0.8094, 0.6416], ["O", 0.8269, 0.0469, 0.8178], ["O", 0.712, 0.0709, 0.8885], ["O", 0.6312, 0.2586, 0.8509], ["O", 0.4204, 0.993, 0.5297], ["O", 0.7183, 0.5887, 0.6432], ["O", 0.9557, 0.7363, 0.9262], ["O", 0.1326, 0.3783, 0.9564], ["Si", 0.8297, 0.581, 0.6159], ["Ta", 0.594, 0.7324, 0.7759], ["O", 0.1008, 0.7317, 0.6093], ["Si", 0.7703, 0.9945, 0.9213], ["O", 0.4465, 0.2359, 0.775], ["Ta", 0.5687, 0.1478, 0.8876], ["Si", 0.6298, 0.394, 0.8516], ["O", 0.8178, 0.1423, 0.7484], ["O", 0.0295, 0.8541, 0.7226]]}, "definitions": "The barrier for holes is the channel's valence edge less the insulator's, and that for electrons is the insulator's conduction edge less the channel's. By our own rule, the glass's valence edge passes over one filled level for every 20 anions, which in oxides usually puts it 0.2 to 0.7 eV under the highest, and with nitrogen can put it further. Its conduction edge passes over up to as many empty levels that are spread over fewer than ten atoms.", "run_times": ["r²SCAN and HSE06 on the channel's crystal in our DFT code (8 atoms): 118 s on 16 vCPUs (AMD EPYC).", "melt, quench and vibrations of the glass with PET-MAD, 6 runs (99 atoms): 1,942 to 2,043 s each on 4 vCPUs (AMD EPYC).", "r²SCAN relaxation of the glass in our DFT code, 6 runs (99 atoms): 217 to 488 s each on 16 vCPUs (AMD EPYC, Intel Xeon).", "levels of the glass in our DFT code, once with HSE06 and twice with dielectric-dependent PBE0, 6 runs (99 atoms): 219 to 528 s each on 16 vCPUs (AMD EPYC, Intel Xeon).", "melt and quench of the insulator on the channel with PET-MAD, 10 runs (255 atoms): 766 to 1,363 s each on 16 vCPUs (AMD EPYC, Intel Xeon).", "r²SCAN relaxation of the stack in our DFT code, 10 runs (255 atoms): 308 to 618 s each on 16 vCPUs (AMD EPYC, Intel Xeon)."]}